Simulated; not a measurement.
{"formula": "BaClF", "space_group": "P4/nmm", "property": "relaxed structure and ground state", "method": {"name": "r²SCAN", "program": "VASP 6.6.1", "in_general": "The crystal is relaxed with density functional theory in VASP, a plane-wave PAW code, using r²SCAN, a meta-GGA functional, with spin. DFT starts from a learned potential's guess (PET-MAD or PET-OMat) where that lies near the starting structure, and from the starting structure too where the guess goes far. A few collinear magnetic orders are tried wherever a moment survives, and the relaxation keeps the starting symmetry unless such an order lowers it. All this is at 0 K, for perfectly ordered crystals, without zero-point energy, spin–orbit coupling, a Hubbard U or long-range dispersion forces. VASP gives the energies, forces and stresses, and our own optimiser moves the atoms and the cell, with the stress corrected for the finite cutoff."}, "structure": {"origin_choice": 2, "cell": {"a": 4.405, "c": 7.238}, "sites": [["Ba", "2c", 0.25, 0.25, 0.2039], ["Cl", "2c", 0.25, 0.25, 0.6496], ["F", "2a", 0.75, 0.25, 0]], "relaxed_in": "r²SCAN", "starting_structure": "a measured one from the Crystallography Open Database", "before_relaxation": {"space_group": "P4/nmm", "origin_choice": 2, "cell": {"a": 4.394, "c": 7.225}, "sites": [["Ba", "2c", 0.25, 0.25, 0.2049], ["Cl", "2c", 0.25, 0.25, 0.6472], ["F", "2a", 0.75, 0.25, 0]]}}, "values": {"volume_Å3_per_atom": 23.41, "density_g_per_cm3": 4.53, "formation_energy_eV_per_atom": -3.639, "cohesive_energy_eV_per_atom": 5.02, "band_gap_eV": 5.96, "least_direct_gap_eV": 5.96, "magnetic_order": "none"}, "measured": ["Measured at an unlisted temperature: a = 4.394 Å and c = 7.225 Å (Sauvage, Acta Crystallographica B, 1974; COD 9013891). The relaxed volume is 0.7% larger. In the measured cell, the relaxed fractional coordinates put every atom within 0.02 Å of its measured place."], "notes_on_the_results": {"notes": ["Relaxed BaClF: space group P4/nmm, 6 atoms in the primitive cell, 23.41 Å³ per atom, 4.53 g/cm³", "Neighbours: Ba has 4 F at 2.65 Å and 5 Cl (1 at 3.23 and 4 at 3.29 Å) [1 more Cl at 4.01 Å]. Cl has 5 Ba (1 at 3.23 and 4 at 3.29 Å). F has 4 Ba at 2.65 Å.", "Formation energy: −3.639 eV per atom, from bcc Ba (space group Im-3m), Cl₂ molecules and F₂ molecules.", "Magnetism: no moments survive from a start with parallel spins.", "Band gap (r²SCAN): 5.96 eV, direct, at Γ."]}, "run_times": {"this_calculation": ["VASP, r²SCAN single point, 2 runs (6 atoms): 59 s (36 k-points, spin-polarised, light settings) and 90 s (128 k-points) on 4 vCPUs (AMD EPYC).", "The learned potential PET-OMat, finite-difference Hessian to precondition DFT's relaxation (6 atoms): 16 s on 4 vCPUs (AMD EPYC).", "VASP, r²SCAN relaxation (6 atoms, 36 k-points, 3 steps): 3.2 min on 4 vCPUs (AMD EPYC).", "VASP, r²SCAN single point with band energies (6 atoms, 64 k-points, bands at 66 k-points): 2.8 min on 4 vCPUs (AMD EPYC).", "Together these used 35 vCPU-minutes."]}}